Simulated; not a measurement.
{"formula": "SrPtIn", "space_group": "P-62m", "property": "relaxed structure and formation energy", "method": {"name": "r²SCAN", "program": "our DFT code", "known_error": "On alloys and other crystals with few anions or none in our tests, it missed measured formation enthalpies by 0.05 eV per atom and volumes by 1.5% on average. Its competing phases and elements may have used any of our builds. Put on one zero, their energies agreed within 0.13 meV per atom in nine of ten, but about one magnetic run in fifty ended in another state."}, "notes": ["A learned potential took the relaxation's first steps, and DFT finished it. No distortion of lower symmetry was looked for, except any that an order of spins or orbitals brings, so the crystal may be unstable against one.", "The values with spin–orbit coupling rest on a further run, with no atom moved. All the others leave it out. In our tests on six compounds, our DFT code and VASP differed by 0.01 eV per atom on average in the coupling's effect on the formation energy.", "The hull is built from a list of measured and predicted phases of these elements, in the same method. Most of those were relaxed by a learned potential and then loosely by DFT, which in a few left the potential's cell as it was.", "In our tests the cohesive energies of 22 transition metals missed by 0.4 eV per atom on average, and a compound carries its elements' errors in proportion.", "The states at the Fermi level are averaged over about 0.1 eV.", "A label such as Pt1 counts that element's sites, in the structure's order.", "The formation energy is relative to fcc Sr (ferromagnetic in r²SCAN, unlike the real metal; the moments lower that metal by about 8 meV per Sr atom), fcc Pt and tetragonal In."], "values": {"formation_energy_eV_per_atom": -0.854, "energy_above_hull_meV_per_atom": 28, "cohesive_energy_eV_per_atom": 4.15, "band_gap_eV": 0.0, "states_at_fermi_level_per_eV_per_atom": 0.52, "unenhanced_sommerfeld_coefficient_mJ_per_K2_per_mol_of_atoms": 1.23, "density_g_per_cm3": 9.01, "volume_Å3_per_atom": 24.42, "magnetic_order": "none", "formation_energy_with_spin_orbit_eV_per_atom": -0.82, "band_gap_with_spin_orbit_eV": 0.0, "states_at_fermi_level_with_spin_orbit_per_eV_per_atom": 0.55, "dimensions_of_bonding": 3, "is_polar": false, "nearest_neighbours_Å": {"Pt–In": 2.87, "Sr–Pt": 3.16}, "neighbours": {"Sr": "5 Pt (4 at 3.16 and 1 at 3.17 Å) and 6 In (2 at 3.39 and 4 at 3.50 Å)", "Pt1": "6 In at 2.87 Å and 3 Sr at 3.17 Å", "Pt2": "3 In at 2.95 Å and 6 Sr at 3.16 Å", "In": "4 Pt (2 at 2.87 and 2 at 2.95 Å), 2 In at 3.28 Å and 6 Sr (2 at 3.39 and 4 at 3.50 Å)"}, "lowest_mixture_of_other_formulas": [{"formula": "Sr2Pt2In", "space_group": "C2/c", "share_of_atoms": 0.556, "formation_energy_eV_per_atom": -0.92, "structure_is_from": "the Materials Project"}, {"formula": "SrPtIn2", "space_group": "Cmcm", "share_of_atoms": 0.444, "formation_energy_eV_per_atom": -0.8, "structure_is_from": "the Materials Project"}], "energy_above_that_mixture_meV_per_atom": 13}, "structure": {"cell": {"a": 7.678, "c": 4.305}, "sites": [["Sr", "3f", 0.4126, 0, 0], ["Pt", "1a", 0, 0, 0], ["Pt", "2d", "1/3", "2/3", 0.5], ["In", "3g", 0.7532, 0, 0.5]], "relaxed_in": "r²SCAN", "before_relaxation": {"source": "a calculated one from the Alexandria database", "space_group": "P-62m", "cell": {"a": 7.699, "c": 4.374}, "sites": [["Sr", "3f", 0.4117, 0, 0], ["Pt", "1a", 0, 0, 0], ["Pt", "2d", "1/3", "2/3", 0.5], ["In", "3g", 0.753, 0, 0.5]]}}, "notes_on_the_results": {"notes": ["The crystal lies 28 meV per atom above another structure of this formula, one from the Materials Project in space group Pnma. That structure has a formation energy of −0.882 eV per atom and 24.5 Å³ per atom, and is listed with 12 atoms in its primitive cell. On its own mesh of k-points, that structure's gap is zero in r²SCAN. The Materials Project or the COD lists a sample in that space group.", "No lower state came from starting with parallel or opposed spins."]}, "run_times": {"relaxation_and_ground_state": ["The learned potential PET-MAD, first guess at the structure, which DFT may not use (9 atoms): 13 s on 4 vCPUs (AMD EPYC).", "Our DFT code, r²SCAN single point, 9 runs (9 atoms): from 14 s (45 k-points, spin-polarised) to 50 s (200 k-points, spin-polarised, light settings) on 4 vCPUs (Intel Xeon), summing to 3.9 min.", "Our DFT code, r²SCAN single point, 3 runs (18 atoms, spin-polarised, light settings): from 7 s (100 k-points) to 29 s (144 k-points) on 16 vCPUs, summing to 52 s.", "Our DFT code, r²SCAN relaxation (9 atoms, 225 k-points, 5 steps): 37 s on 4 vCPUs (Intel Xeon).", "Our DFT code, r²SCAN relaxation (9 atoms, 539 k-points, 6 steps): 10 s on 16 vCPUs (AMD EPYC).", "Our DFT code, r²SCAN single point with band energies (9 atoms, 225 k-points, bands at 116 k-points): 13 s on 16 vCPUs (Intel Xeon).", "Our DFT code, r²SCAN single point with density of states (9 atoms, 112 k-points, 896-point k-mesh for the density of states): 28 s on 4 vCPUs (Intel Xeon).", "Our DFT code, r²SCAN+SOC single point with density of states (9 atoms, 112 k-points, 896-point k-mesh for the density of states): 49 s on 16 vCPUs (Intel Xeon).", "Together these used 54 vCPU-minutes."]}}